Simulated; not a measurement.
{"formula": "V6NiRu", "space_group": "Pm-3", "property": "relaxed structure and formation energy", "method": {"name": "r²SCAN", "program": "dft", "known_error": "On alloys and other crystals with few anions or none in our tests, it missed measured formation enthalpies by 0.05 eV per atom and volumes by 1.5% on average. Its competing phases and elements may have used any of our builds. Put on one zero, their energies agreed within 0.13 meV per atom in nine of ten, but about one magnetic run in fifty ended in another state."}, "notes": ["A learned potential took the relaxation's first steps, and DFT finished it. No distortion of lower symmetry was looked for, except any that an order of spins or orbitals brings, so the crystal may be unstable against one.", "The hull is built from a list of measured and predicted phases of these elements, in the same method. Most of those were relaxed by a learned potential and then loosely by DFT, which in a few left the potential's cell as it was.", "In our tests the cohesive energies of 22 transition metals missed by 0.4 eV per atom on average, and a compound carries its elements' errors in proportion.", "The states at the Fermi level are averaged over about 0.1 eV.", "The formation energy is relative to bcc V, ferromagnetic fcc Ni and hcp Ru.", "Our list of phases has no other structure of this formula, so none was compared."], "values": {"formation_energy_eV_per_atom": -0.231, "energy_above_hull_meV_per_atom": 24, "cohesive_energy_eV_per_atom": 5.1, "band_gap_eV": 0.0, "states_at_fermi_level_per_eV_per_atom": 0.69, "unenhanced_sommerfeld_coefficient_mJ_per_K2_per_mol_of_atoms": 1.62, "density_g_per_cm3": 7.47, "volume_Å3_per_atom": 12.93, "magnetic_order": "none", "dimensions_of_bonding": 3, "is_polar": false, "nearest_neighbours_Å": {"V–V": 2.33, "V–Ni": 2.62, "V–Ru": 2.63}, "neighbours": {"V": "10 V (1 at 2.33, 1 at 2.36 and 8 at 2.87 Å), 2 Ni at 2.62 Å and 2 Ru at 2.63 Å", "Ni": "12 V at 2.62 Å [icosahedron]", "Ru": "12 V at 2.63 Å [icosahedron]"}, "lowest_mixture_of_other_formulas": [{"formula": "V3Ni", "space_group": "Pm-3n", "share_of_atoms": 0.5, "formation_energy_eV_per_atom": -0.17, "structure_is_from": "the Materials Project"}, {"formula": "V3Ru", "space_group": "Immm", "share_of_atoms": 0.5, "formation_energy_eV_per_atom": -0.341, "structure_is_by_analogy": true}], "energy_above_that_mixture_meV_per_atom": 24}, "structure": {"cell": {"a": 4.694}, "sites": [["V", "6f", 0.2481, 0, 0.5], ["Ni", "1a", 0, 0, 0], ["Ru", "1b", 0.5, 0.5, 0.5]], "relaxed_in": "r²SCAN", "before_relaxation": {"source": "a calculated one, made by putting other elements into a structure from the Materials Project or the Crystallography Open Database and relaxing it with the learned potential PET-OMat", "space_group": "Pm-3", "cell": {"a": 4.725}, "sites": [["V", "6f", 0.2489, 0, 0.5], ["Ni", "1a", 0, 0, 0], ["Ru", "1b", 0.5, 0.5, 0.5]]}}, "notes_on_the_results": {"notes": ["The relaxed crystal is itself among the listed phases, one built by analogy with a form of V₆FeNi.", "No lower state came from starting with parallel or opposed spins."]}, "run_times": {"relaxation_and_ground_state": ["The learned potential PET-OMat, first guess at the structure, which DFT may not use (8 atoms): 7 s on 4 vCPUs (Intel Xeon).", "r²SCAN single point, 9 runs: from 4 s (8 atoms, 432 k-points, light settings) to 33 s (8 atoms, 432 k-points, spin-polarised, light settings) on 4 vCPUs, summing to 2.5 min.", "r²SCAN single point, 4 runs (16 atoms, spin-polarised, light settings): from 10 s (6×6×6 k-mesh) to 17 s (216 k-points) on 16 vCPUs (AMD EPYC), summing to 52 s.", "r²SCAN single point (16 atoms, 6×6×6 k-mesh, spin-polarised, light settings): 3 s on one H100 GPU.", "r²SCAN relaxation (8 atoms, 432 k-points, 6 steps): 7 s on 4 vCPUs (AMD EPYC 9R05).", "r²SCAN single point with band energies (8 atoms, 432 k-points, bands at 121 k-points): 22 s on 4 vCPUs (Intel Xeon Platinum 8259CL).", "Together these used 26 vCPU-minutes and 3 s of an H100."]}}